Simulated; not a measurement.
{"formula": "SrCl2", "space_group": "Fm-3m", "property": "the optical frequencies, with the atoms that move in each", "method": {"name": "lattice dynamics at Γ, starting from the crystal as relaxed in revTPSS", "program": "VASP 6.6.1", "run_in": "revTPSS", "as_run": ["VASP calculated the vibrations at Γ from displacements in revTPSS, for the relaxed crystal."], "in_general": "The harmonic frequencies at the zone centre of the primitive cell are calculated in the ground state's own method and magnetic order, for a metal or an insulator. They leave out the longitudinal shift, anharmonicity and the rest of the zone, so they can't show that a crystal is stable. Against 15 or more crystals' measurements, r²SCAN's and HSE06's highest frequency was typically 2 or 3% off, more if soft. Our DFT code gives the force constants, or VASP the forces on displaced atoms, from which our own scripts take them. The scripts impose the crystal's symmetry and the acoustic sum rule, and find the modes."}, "notes": ["VASP calculated the vibrations at Γ from displacements in revTPSS, for the relaxed crystal."], "values": {"lowest_optical_vibration_at_Γ_in_cm⁻¹": 136, "highest_vibration_at_Γ_without_the_longitudinal_shift_in_cm⁻¹": 176}, "structure": {"cell": {"a": 7.006}, "sites": [["Sr", "4a", 0, 0, 0], ["Cl", "8c", 0.25, 0.25, 0.25]], "relaxed_in": "revTPSS", "starting_structure": "a measured one from the Crystallography Open Database"}, "notes_on_the_results": {"notes": ["Optical vibrations at Γ in cm⁻¹, each with the element that has the largest share of its kinetic energy: 136 (×3, 55% Cl), 176 (×3, 100% Cl). In a polar crystal these are the transverse frequencies.", "Each element's frequency in cm⁻¹, if one of its atoms moved in every primitive cell, all in step, with the other atoms held, as a root mean square over sites and directions: Sr 91 and Cl 144. The root mean square of all the frequencies at Γ, with the three acoustic ones as zero, is 129 cm⁻¹."]}, "run_times": {"this_calculation": ["VASP, revTPSS forces in one displaced cell for Γ phonons, 2 runs (3 atoms, 5×5×5 k-mesh): 30 to 40 s each on 16 vCPUs."]}}